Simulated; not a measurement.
{"formula": "CaCO3", "space_group": "P-1", "property": "Bader charges", "method": {"name": "r²SCAN, with Bader's analysis of the density", "program": "our DFT code", "known_error": "In our tests on over 100 crystals, our DFT code's and VASP's mean charges of an element differed by 0.01 e in the median, and by about 0.3 e at most, in perchlorates, where our DFT code's match a calculation with all the electrons."}, "notes": ["A Bader charge is not an oxidation state: in a salt it's usually smaller, and in an alloy it also counts how the atoms share the space.", "Our own script averages the atoms' charges, and gives any maximum of the density on a bond between two like atoms of a non-metal or metalloid to those atoms.", "The remaining notes are on the crystal's structure and ground state.", "The gap in r²SCAN is typically 20 to 30% too narrow, by our tests."], "structure": {"cell": {"a": 6.211, "b": 6.416, "c": 6.429, "alpha": 94.12, "beta": 105.74, "gamma": 106.44}, "sites": [["Ca", "2i", 0.0409, 0.2642, 0.3273], ["Ca", "2i", 0.4521, 0.8081, 0.222], ["C", "2i", 0.0105, 0.2408, 0.7767], ["C", "2i", 0.4795, 0.2691, 0.2649], ["O", "2i", 0.0431, 0.7717, 0.0467], ["O", "2i", 0.0837, 0.6494, 0.3629], ["O", "2i", 0.1422, 0.1372, 0.7227], ["O", "2i", 0.3802, 0.1372, 0.3802], ["O", "2i", 0.389, 0.7958, 0.8329], ["O", "2i", 0.438, 0.45, 0.2477]], "relaxed_in": "r²SCAN", "starting_structure": "a calculated one from the Materials Project"}, "values": {"mean_charges_e": {"Ca": 1.67, "C": 2.37, "O": -1.34}, "mean_basin_volumes_Å3": {"Ca": 11.7, "C": 3.0, "O": 14.5}}, "ground_state": {"method": "r²SCAN", "program": "our DFT code", "energy_above_hull_meV_per_atom": 0, "magnetic_order": "none"}, "run_times": {"this_property": ["Our DFT code, r²SCAN single point with Bader charges (20 atoms, 180 k-points): 20 s on 16 vCPUs (AMD EPYC)."]}}